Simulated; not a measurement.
{"series": "Core levels of the products of the adsorption of SiCl4 on the metals, nitrides and oxides that meet in selective deposition", "what_changes": "the surface", "about": "These values are gathered from the members' own records, and the series may have further members that aren't given here. A pair of members is compared in the methods that have both. The methods disagree on it if two put it in opposite orders, each by more than any stated margin, and it's otherwise too close to tell if one is within that margin. Signs are counted likewise. A percentage is null where the mean size is within the margin. Agreement between methods doesn't show that they're right.", "quantities": [{"quantity": "Si 2p3/2 binding energy from the Fermi level, in eV", "methods_and_checks": ["Plane-wave PAW DFT in VASP 6.6.1, as the difference of total energies with and without a core hole, corrected on a surface for the hole's periodic images. Each functional takes the same structure, which r²SCAN+rVV10 in our DFT code relaxed, mostly from a learned potential's proposal. Each element's binding energies are tied to one measured line, so the functionals' agreement on their size shows little, and it's their changes between members that test them. The runs have a frozen core, and on our test molecules r²SCAN's 2p shifts of Al, Si, P and S were on average 6 to 7% larger than all-electron PySCF's, by up to 0.6 eV, and some metals' were off by as large a share or more. A small shift whose initial- and final-state parts nearly cancel can be off by a larger one. A member with unlike atoms of an element gives the sort that its note names. Unless the quantity names an element, that atom can be of another element from one member to the next, as the one that binds comes first. Outside metals each face has its own zero, its vacuum level, so a change of binding energy between faces includes that of their potentials, and spectra wouldn't show it as it stands. Members can differ in their site and coverage, and their own records have the known errors."], "members": [{"member": "bare Cu(111)", "note": "2p3/2 of Si in Cl3Si, bonded to 3 Cl, and to Cu of the surface; its sort is unchecked against measurements", "r²SCAN": 101.47, "RPBE": 101.39, "PBEsol": 101.41}, {"member": "bare Co(0001)", "note": "2p3/2 of Si in Cl2Si, bonded to 2 Cl, and to 2 Co of the surface; its sort is unchecked against measurements", "r²SCAN": 100.44, "RPBE": 100.47, "PBEsol": 100.54}, {"member": "bare Ru(0001)", "note": "2p3/2 of Si in Cl3Si, bonded to 3 Cl, and to 2 Ru of the surface; its sort is unchecked against measurements", "r²SCAN": 101.39, "RPBE": 101.32, "PBEsol": 101.34}, {"member": "Ru(0001), with a quarter layer of O in hcp hollows (2×2)", "note": "2p3/2 of Si in Cl2Si, bonded to 2 Cl, and to O and Ru of the surface; its sort is unchecked against measurements", "r²SCAN": 100.8, "RPBE": 100.77, "PBEsol": 100.81}, {"member": "bare Mo(110)", "note": "2p3/2 of Si in ClSi, bonded to Cl, and to 4 Mo of the surface; its sort is unchecked against measurements", "r²SCAN": 99.11, "RPBE": 99.19, "PBEsol": 99.33}, {"member": "Mo(110), with half a layer of O in threefold hollows (2×1)", "note": "2p3/2 of Si in Cl3Si, bonded to 3 Cl, and to O of the surface; its sort is unchecked against measurements", "r²SCAN": 103.42, "RPBE": 103.19, "PBEsol": 103.15}, {"member": "bare W(110)", "note": "2p3/2 of Si in ClSi, bonded to Cl, and to 4 W of the surface; its sort is unchecked against measurements", "r²SCAN": 99.34, "RPBE": 99.39, "PBEsol": 99.53}, {"member": "bare TiN(100)", "note": "2p3/2 of Si in Cl3Si, bonded to 3 Cl, and to Ti of the surface; its sort is unchecked against measurements", "r²SCAN": 101.94, "RPBE": 101.81, "PBEsol": 101.84}], "agreement": {"margin": 0.1, "all methods": {"on_each_member's_sign": {"agree": 8, "disagree": 0}, "on_each_pair's_order": {"agree": 27, "disagree": 0, "too_close_to_tell": 1}}, "RPBE against r²SCAN": {"on_each_member's_sign": {"agree": 8, "disagree": 0}, "on_each_pair's_order": {"agree": 27, "disagree": 0, "too_close_to_tell": 1}, "mean_difference": -0.0475, "mean_absolute_difference_as_percent_of_the_mean_size": 0.1, "mean_absolute_difference_in_changes_between_members_as_percent_of_their_mean_size": 7.3}, "PBEsol against r²SCAN": {"on_each_member's_sign": {"agree": 8, "disagree": 0}, "on_each_pair's_order": {"agree": 27, "disagree": 0, "too_close_to_tell": 1}, "mean_difference": 0.005, "mean_absolute_difference_as_percent_of_the_mean_size": 0.1, "mean_absolute_difference_in_changes_between_members_as_percent_of_their_mean_size": 11.6}}}, {"quantity": "shift from free SiCl4's Si bonded to 4 Cl, in eV", "methods_and_checks": ["Plane-wave PAW DFT in VASP 6.6.1, as the difference of total energies with and without a core hole, corrected on a surface for the hole's periodic images. Each functional takes the same structure, which r²SCAN+rVV10 in our DFT code relaxed, mostly from a learned potential's proposal. Each element's binding energies are tied to one measured line, so the functionals' agreement on their size shows little, and it's their changes between members that test them. The runs have a frozen core, and on our test molecules r²SCAN's 2p shifts of Al, Si, P and S were on average 6 to 7% larger than all-electron PySCF's, by up to 0.6 eV, and some metals' were off by as large a share or more. A small shift whose initial- and final-state parts nearly cancel can be off by a larger one. A member with unlike atoms of an element gives the sort that its note names. Unless the quantity names an element, that atom can be of another element from one member to the next, as the one that binds comes first. Outside metals each face has its own zero, its vacuum level, so a change of binding energy between faces includes that of their potentials, and spectra wouldn't show it as it stands. Members can differ in their site and coverage, and their own records have the known errors."], "members": [{"member": "bare Cu(111)", "note": "2p3/2 of Si in Cl3Si, bonded to 3 Cl, and to Cu of the surface; counted from free SiCl4's Si bonded to 4 Cl; its sort is unchecked against measurements", "r²SCAN": -3.88, "RPBE": -3.91, "PBEsol": -3.66}, {"member": "bare Co(0001)", "note": "2p3/2 of Si in Cl2Si, bonded to 2 Cl, and to 2 Co of the surface; counted from free SiCl4's Si bonded to 4 Cl; its sort is unchecked against measurements", "r²SCAN": -4.75, "RPBE": -4.66, "PBEsol": -4.34}, {"member": "bare Ru(0001)", "note": "2p3/2 of Si in Cl3Si, bonded to 3 Cl, and to 2 Ru of the surface; counted from free SiCl4's Si bonded to 4 Cl; its sort is unchecked against measurements", "r²SCAN": -3.77, "RPBE": -3.73, "PBEsol": -3.47}, {"member": "Ru(0001), with a quarter layer of O in hcp hollows (2×2)", "note": "2p3/2 of Si in Cl2Si, bonded to 2 Cl, and to O and Ru of the surface; counted from free SiCl4's Si bonded to 4 Cl; its sort is unchecked against measurements", "r²SCAN": -4.19, "RPBE": -4.12, "PBEsol": -3.87}, {"member": "bare Mo(110)", "note": "2p3/2 of Si in ClSi, bonded to Cl, and to 4 Mo of the surface; counted from free SiCl4's Si bonded to 4 Cl; its sort is unchecked against measurements", "r²SCAN": -6.46, "RPBE": -6.28, "PBEsol": -5.92}, {"member": "Mo(110), with half a layer of O in threefold hollows (2×1)", "note": "2p3/2 of Si in Cl3Si, bonded to 3 Cl, and to O of the surface; counted from free SiCl4's Si bonded to 4 Cl; its sort is unchecked against measurements", "r²SCAN": -1.69, "RPBE": -1.82, "PBEsol": -1.68}, {"member": "bare W(110)", "note": "2p3/2 of Si in ClSi, bonded to Cl, and to 4 W of the surface; counted from free SiCl4's Si bonded to 4 Cl; its sort is unchecked against measurements", "r²SCAN": -5.94, "RPBE": -5.84, "PBEsol": -5.54}, {"member": "bare TiN(100)", "note": "2p3/2 of Si in Cl3Si, bonded to 3 Cl, and to Ti of the surface; counted from free SiCl4's Si bonded to 4 Cl; its sort is unchecked against measurements", "r²SCAN": -5.55, "RPBE": -5.48, "PBEsol": -5.24}, {"member": "hydroxylated monoclinic HfO₂(-111), with 2.3 terminal OH and 2.3 bridging OH per nm²", "note": "2p3/2 of Si in Cl3Si, bonded to 3 Cl, and to 2 O of the surface; counted from free SiCl4's Si bonded to 4 Cl; its sort is unchecked against measurements", "r²SCAN": -1.67, "HSE06": -1.63, "PBEsol": -1.73}, {"member": "amorphous SiO₂ with 4.1 Si–CH₃ per nm²", "note": "2p3/2 of Si in Cl3Si, bonded to 3 Cl, and to O of the surface; counted from free SiCl4's Si bonded to 4 Cl; its sort is unchecked against measurements", "r²SCAN": -1.54, "HSE06": -1.56, "PBEsol": -1.6}], "agreement": {"margin": 0.1, "all methods": {"on_each_member's_sign": {"agree": 10, "disagree": 0}, "on_each_pair's_order": {"agree": 42, "disagree": 0, "too_close_to_tell": 3}}, "PBEsol against r²SCAN": {"on_each_member's_sign": {"agree": 10, "disagree": 0}, "on_each_pair's_order": {"agree": 43, "disagree": 0, "too_close_to_tell": 2}, "mean_difference": 0.239, "mean_absolute_difference_as_percent_of_the_mean_size": 6.7, "mean_absolute_difference_in_changes_between_members_as_percent_of_their_mean_size": 11.3}, "RPBE against r²SCAN": {"on_each_member's_sign": {"agree": 8, "disagree": 0}, "on_each_pair's_order": {"agree": 28, "disagree": 0}, "mean_difference": 0.0487, "mean_absolute_difference_as_percent_of_the_mean_size": 2.0, "mean_absolute_difference_in_changes_between_members_as_percent_of_their_mean_size": 6.0}, "HSE06 against r²SCAN": {"on_each_member's_sign": {"agree": 2, "disagree": 0}, "on_each_pair's_order": {"agree": 0, "disagree": 0, "too_close_to_tell": 1}, "mean_difference": 0.01, "mean_absolute_difference_as_percent_of_the_mean_size": 1.9, "mean_absolute_difference_in_changes_between_members_as_percent_of_their_mean_size": 46.2}}}, {"quantity": "Cl 2p3/2 binding energy from the Fermi level, in eV", "methods_and_checks": ["Plane-wave PAW DFT in VASP 6.6.1, as the difference of total energies with and without a core hole, corrected on a surface for the hole's periodic images. Each functional takes the same structure, which r²SCAN+rVV10 in our DFT code relaxed, mostly from a learned potential's proposal. Each element's binding energies are tied to one measured line, so the functionals' agreement on their size shows little, and it's their changes between members that test them. The runs have a frozen core, and on our test molecules r²SCAN's 2p shifts of Al, Si, P and S were on average 6 to 7% larger than all-electron PySCF's, by up to 0.6 eV, and some metals' were off by as large a share or more. A small shift whose initial- and final-state parts nearly cancel can be off by a larger one. A member with unlike atoms of an element gives the sort that its note names. Unless the quantity names an element, that atom can be of another element from one member to the next, as the one that binds comes first. Outside metals each face has its own zero, its vacuum level, so a change of binding energy between faces includes that of their potentials, and spectra wouldn't show it as it stands. Members can differ in their site and coverage, and their own records have the known errors."], "members": [{"member": "bare Cu(111)", "note": "2p3/2 of Cl, bonded to 3 Cu of the surface; its sort is unchecked against measurements", "r²SCAN": 198.32, "RPBE": 198.38, "PBEsol": 198.39}, {"member": "bare Co(0001)", "note": "2p3/2 of Cl, bonded to 3 Co of the surface; its sort is unchecked against measurements", "r²SCAN": 198.63, "RPBE": 198.67, "PBEsol": 198.7}, {"member": "bare Ru(0001)", "note": "2p3/2 of Cl, bonded to 3 Ru of the surface; its sort is unchecked against measurements", "r²SCAN": 198.8, "RPBE": 198.87, "PBEsol": 198.93}, {"member": "Ru(0001), with a quarter layer of O in hcp hollows (2×2)", "note": "2p3/2 of Cl, bonded to 3 Ru of the surface; its sort is unchecked against measurements", "r²SCAN": 198.42, "RPBE": 198.52, "PBEsol": 198.59}, {"member": "bare Mo(110)", "note": "2p3/2 of Cl, bonded to 3 Mo of the surface; its sort is unchecked against measurements", "r²SCAN": 199.27, "RPBE": 199.32, "PBEsol": 199.37}, {"member": "Mo(110), with half a layer of O in threefold hollows (2×1)", "note": "2p3/2 of Cl, bonded to 3 Mo of the surface; its sort is unchecked against measurements", "r²SCAN": 199.09, "RPBE": 199.13, "PBEsol": 199.19}, {"member": "bare W(110)", "note": "2p3/2 of Cl, bonded to 3 W of the surface; its sort is unchecked against measurements", "r²SCAN": 199.53, "RPBE": 199.58, "PBEsol": 199.62}, {"member": "bare TiN(100)", "note": "2p3/2 of Cl, bonded to Ti of the surface; its sort is unchecked against measurements", "r²SCAN": 197.97, "RPBE": 197.94, "PBEsol": 197.93}], "agreement": {"margin": 0.1, "all methods": {"on_each_member's_sign": {"agree": 8, "disagree": 0}, "on_each_pair's_order": {"agree": 27, "disagree": 0, "too_close_to_tell": 1}}, "RPBE against r²SCAN": {"on_each_member's_sign": {"agree": 8, "disagree": 0}, "on_each_pair's_order": {"agree": 27, "disagree": 0, "too_close_to_tell": 1}, "mean_difference": 0.0475, "mean_absolute_difference_as_percent_of_the_mean_size": 0.0, "mean_absolute_difference_in_changes_between_members_as_percent_of_their_mean_size": 6.3}, "PBEsol against r²SCAN": {"on_each_member's_sign": {"agree": 8, "disagree": 0}, "on_each_pair's_order": {"agree": 27, "disagree": 0, "too_close_to_tell": 1}, "mean_difference": 0.0862, "mean_absolute_difference_as_percent_of_the_mean_size": 0.0, "mean_absolute_difference_in_changes_between_members_as_percent_of_their_mean_size": 10.5}}}, {"quantity": "shift from free SiCl4's Cl bonded to Si, in eV", "methods_and_checks": ["Plane-wave PAW DFT in VASP 6.6.1, as the difference of total energies with and without a core hole, corrected on a surface for the hole's periodic images. Each functional takes the same structure, which r²SCAN+rVV10 in our DFT code relaxed, mostly from a learned potential's proposal. Each element's binding energies are tied to one measured line, so the functionals' agreement on their size shows little, and it's their changes between members that test them. The runs have a frozen core, and on our test molecules r²SCAN's 2p shifts of Al, Si, P and S were on average 6 to 7% larger than all-electron PySCF's, by up to 0.6 eV, and some metals' were off by as large a share or more. A small shift whose initial- and final-state parts nearly cancel can be off by a larger one. A member with unlike atoms of an element gives the sort that its note names. Unless the quantity names an element, that atom can be of another element from one member to the next, as the one that binds comes first. Outside metals each face has its own zero, its vacuum level, so a change of binding energy between faces includes that of their potentials, and spectra wouldn't show it as it stands. Members can differ in their site and coverage, and their own records have the known errors."], "members": [{"member": "bare Cu(111)", "note": "2p3/2 of Cl, bonded to 3 Cu of the surface; counted from free SiCl4's Cl bonded to Si; its sort is unchecked against measurements", "r²SCAN": -3.55, "RPBE": -3.62, "PBEsol": -3.38}, {"member": "bare Co(0001)", "note": "2p3/2 of Cl, bonded to 3 Co of the surface; counted from free SiCl4's Cl bonded to Si; its sort is unchecked against measurements", "r²SCAN": -3.07, "RPBE": -3.15, "PBEsol": -2.89}, {"member": "bare Ru(0001)", "note": "2p3/2 of Cl, bonded to 3 Ru of the surface; counted from free SiCl4's Cl bonded to Si; its sort is unchecked against measurements", "r²SCAN": -2.87, "RPBE": -2.87, "PBEsol": -2.59}, {"member": "Ru(0001), with a quarter layer of O in hcp hollows (2×2)", "note": "2p3/2 of Cl, bonded to 3 Ru of the surface; counted from free SiCl4's Cl bonded to Si; its sort is unchecked against measurements", "r²SCAN": -3.08, "RPBE": -3.07, "PBEsol": -2.8}, {"member": "bare Mo(110)", "note": "2p3/2 of Cl, bonded to 3 Mo of the surface; counted from free SiCl4's Cl bonded to Si; its sort is unchecked against measurements", "r²SCAN": -2.81, "RPBE": -2.84, "PBEsol": -2.59}, {"member": "Mo(110), with half a layer of O in threefold hollows (2×1)", "note": "2p3/2 of Cl, bonded to 3 Mo of the surface; counted from free SiCl4's Cl bonded to Si; its sort is unchecked against measurements", "r²SCAN": -2.53, "RPBE": -2.57, "PBEsol": -2.35}, {"member": "bare W(110)", "note": "2p3/2 of Cl, bonded to 3 W of the surface; counted from free SiCl4's Cl bonded to Si; its sort is unchecked against measurements", "r²SCAN": -2.27, "RPBE": -2.34, "PBEsol": -2.16}, {"member": "bare TiN(100)", "note": "2p3/2 of Cl, bonded to Ti of the surface; counted from free SiCl4's Cl bonded to Si; its sort is unchecked against measurements", "r²SCAN": -6.04, "RPBE": -6.04, "PBEsol": -5.86}, {"member": "hydroxylated monoclinic HfO₂(-111), with 2.3 terminal OH and 2.3 bridging OH per nm²", "note": "2p3/2 of Cl, bonded to Hf of the surface; counted from free SiCl4's Cl bonded to Si; its sort is unchecked against measurements", "r²SCAN": -3.98, "HSE06": -4.0, "PBEsol": -3.89}, {"member": "amorphous SiO₂ with 4.1 Si–CH₃ per nm²", "note": "2p3/2 of Cl, bonded to Si of the surface; counted from free SiCl4's Cl bonded to Si; its sort is unchecked against measurements", "r²SCAN": -1.51, "HSE06": -1.52, "PBEsol": -1.54}], "agreement": {"margin": 0.1, "all methods": {"on_each_member's_sign": {"agree": 10, "disagree": 0}, "on_each_pair's_order": {"agree": 43, "disagree": 0, "too_close_to_tell": 2}}, "PBEsol against r²SCAN": {"on_each_member's_sign": {"agree": 10, "disagree": 0}, "on_each_pair's_order": {"agree": 43, "disagree": 0, "too_close_to_tell": 2}, "mean_difference": 0.166, "mean_absolute_difference_as_percent_of_the_mean_size": 5.4, "mean_absolute_difference_in_changes_between_members_as_percent_of_their_mean_size": 8.0}, "RPBE against r²SCAN": {"on_each_member's_sign": {"agree": 8, "disagree": 0}, "on_each_pair's_order": {"agree": 26, "disagree": 0, "too_close_to_tell": 2}, "mean_difference": -0.035, "mean_absolute_difference_as_percent_of_the_mean_size": 1.1, "mean_absolute_difference_in_changes_between_members_as_percent_of_their_mean_size": 3.7}, "HSE06 against r²SCAN": {"on_each_member's_sign": {"agree": 2, "disagree": 0}, "on_each_pair's_order": {"agree": 1, "disagree": 0}, "mean_difference": -0.015, "mean_absolute_difference_as_percent_of_the_mean_size": 0.5, "mean_absolute_difference_in_changes_between_members_as_percent_of_their_mean_size": 0.4}}}, {"quantity": "shift from the substrate's own line, of a surface atom that the species has changed, in eV", "methods_and_checks": ["Plane-wave PAW DFT in VASP 6.6.1, as the difference of total energies with and without a core hole, corrected on a surface for the hole's periodic images. Each functional takes the same structure, which r²SCAN+rVV10 in our DFT code relaxed, mostly from a learned potential's proposal. Each element's binding energies are tied to one measured line, so the functionals' agreement on their size shows little, and it's their changes between members that test them. The runs have a frozen core, and on our test molecules r²SCAN's 2p shifts of Al, Si, P and S were on average 6 to 7% larger than all-electron PySCF's, by up to 0.6 eV, and some metals' were off by as large a share or more. A small shift whose initial- and final-state parts nearly cancel can be off by a larger one. A member with unlike atoms of an element gives the sort that its note names. Unless the quantity names an element, that atom can be of another element from one member to the next, as the one that binds comes first. Outside metals each face has its own zero, its vacuum level, so a change of binding energy between faces includes that of their potentials, and spectra wouldn't show it as it stands. Members can differ in their site and coverage, and their own records have the known errors."], "members": [{"member": "bare Cu(111)", "note": "2p3/2 of surface Cu bonded to 9 Cu, and to Si of the species; its sort is unchecked against measurements", "r²SCAN": 0.47, "RPBE": 0.46, "PBEsol": 0.46}, {"member": "bare Co(0001)", "note": "2p3/2 of surface Co bonded to 9 Co, and to Si of the species; its own record has a doubt; its sort is unchecked against measurements", "r²SCAN": 0.02, "RPBE": 0.03, "PBEsol": 0.0}, {"member": "bare Ru(0001)", "note": "3d5/2 of surface Ru bonded to 9 Ru, and to Si of the species; its sort is unchecked against measurements", "r²SCAN": -0.38, "RPBE": -0.37, "PBEsol": -0.38}, {"member": "Ru(0001), with a quarter layer of O in hcp hollows (2×2)", "note": "3d5/2 of surface Ru bonded to 9 Ru, and to Si of the species; its sort is unchecked against measurements", "r²SCAN": -0.3, "RPBE": -0.29, "PBEsol": -0.31}, {"member": "bare Mo(110)", "note": "3d5/2 of surface Mo bonded to 10 Mo, and to Si of the species; its sort is unchecked against measurements", "r²SCAN": -0.36, "RPBE": -0.36, "PBEsol": -0.36}, {"member": "Mo(110), with half a layer of O in threefold hollows (2×1)", "note": "3d5/2 of surface Mo bonded to O and 10 Mo, and to Cl of the species; its sort is unchecked against measurements", "r²SCAN": 0.21, "RPBE": 0.16, "PBEsol": 0.17}, {"member": "bare W(110)", "note": "4f7/2 of surface W bonded to 10 W, and to Si and Cl of the species; its sort is unchecked against measurements", "r²SCAN": -0.15, "RPBE": -0.16, "PBEsol": -0.16}, {"member": "bare TiN(100)", "note": "2p3/2 of surface Ti bonded to 5 N, and to Cl of the species; its sort is unchecked against measurements", "r²SCAN": 0.24, "RPBE": 0.2, "PBEsol": 0.2}, {"member": "hydroxylated monoclinic HfO₂(-111), with 2.3 terminal OH and 2.3 bridging OH per nm²", "note": "4f7/2 of surface Hf bonded to 6 O, and to Cl of the species; its sort is unchecked against measurements", "r²SCAN": 0.33, "HSE06": 0.35, "PBEsol": 0.3}, {"member": "amorphous SiO₂ with 4.1 Si–CH₃ per nm²", "note": "2p3/2 of surface Si bonded to 3 O, and to Cl of the species; its sort is unchecked against measurements", "r²SCAN": -0.01, "HSE06": 0.01, "PBEsol": 0.0}], "agreement": {"margin": 0.1, "all methods": {"on_each_member's_sign": {"agree": 8, "disagree": 0, "too_close_to_tell": 2}, "on_each_pair's_order": {"agree": 39, "disagree": 0, "too_close_to_tell": 6}}, "PBEsol against r²SCAN": {"on_each_member's_sign": {"agree": 8, "disagree": 0, "too_close_to_tell": 2}, "on_each_pair's_order": {"agree": 39, "disagree": 0, "too_close_to_tell": 6}, "mean_difference": -0.015, "mean_absolute_difference_as_percent_of_the_mean_size": 6.9, "mean_absolute_difference_in_changes_between_members_as_percent_of_their_mean_size": 5.6}, "RPBE against r²SCAN": {"on_each_member's_sign": {"agree": 7, "disagree": 0, "too_close_to_tell": 1}, "on_each_pair's_order": {"agree": 24, "disagree": 0, "too_close_to_tell": 4}, "mean_difference": -0.01, "mean_absolute_difference_as_percent_of_the_mean_size": 6.6, "mean_absolute_difference_in_changes_between_members_as_percent_of_their_mean_size": 6.9}, "HSE06 against r²SCAN": {"on_each_member's_sign": {"agree": 1, "disagree": 0, "too_close_to_tell": 1}, "on_each_pair's_order": {"agree": 1, "disagree": 0}, "mean_difference": 0.02, "mean_absolute_difference_as_percent_of_the_mean_size": 11.8, "mean_absolute_difference_in_changes_between_members_as_percent_of_their_mean_size": 0.0}}}, {"quantity": "Si 2p3/2 binding energy from the clean face's vacuum level, in eV", "methods_and_checks": ["Plane-wave PAW DFT in VASP 6.6.1, as the difference of total energies with and without a core hole, corrected on a surface for the hole's periodic images. Each functional takes the same structure, which r²SCAN+rVV10 in our DFT code relaxed, mostly from a learned potential's proposal. Each element's binding energies are tied to one measured line, so the functionals' agreement on their size shows little, and it's their changes between members that test them. The runs have a frozen core, and on our test molecules r²SCAN's 2p shifts of Al, Si, P and S were on average 6 to 7% larger than all-electron PySCF's, by up to 0.6 eV, and some metals' were off by as large a share or more. A small shift whose initial- and final-state parts nearly cancel can be off by a larger one. A member with unlike atoms of an element gives the sort that its note names. Unless the quantity names an element, that atom can be of another element from one member to the next, as the one that binds comes first. Outside metals each face has its own zero, its vacuum level, so a change of binding energy between faces includes that of their potentials, and spectra wouldn't show it as it stands. Members can differ in their site and coverage, and their own records have the known errors."], "members": [{"member": "hydroxylated monoclinic HfO₂(-111), with 2.3 terminal OH and 2.3 bridging OH per nm²", "note": "2p3/2 of Si in Cl3Si, bonded to 3 Cl, and to 2 O of the surface; its sort is unchecked against measurements", "r²SCAN": 108.53, "HSE06": 108.64, "PBEsol": 108.26}, {"member": "amorphous SiO₂ with 4.1 Si–CH₃ per nm²", "note": "2p3/2 of Si in Cl3Si, bonded to 3 Cl, and to O of the surface; its sort is unchecked against measurements", "r²SCAN": 108.66, "HSE06": 108.72, "PBEsol": 108.39}], "agreement": {"margin": 0.1, "all methods": {"on_each_member's_sign": {"agree": 2, "disagree": 0}, "on_each_pair's_order": {"agree": 0, "disagree": 0, "too_close_to_tell": 1}}, "HSE06 against r²SCAN": {"on_each_member's_sign": {"agree": 2, "disagree": 0}, "on_each_pair's_order": {"agree": 0, "disagree": 0, "too_close_to_tell": 1}, "mean_difference": 0.085, "mean_absolute_difference_as_percent_of_the_mean_size": 0.1, "mean_absolute_difference_in_changes_between_members_as_percent_of_their_mean_size": 38.5}, "PBEsol against r²SCAN": {"on_each_member's_sign": {"agree": 2, "disagree": 0}, "on_each_pair's_order": {"agree": 1, "disagree": 0}, "mean_difference": -0.27, "mean_absolute_difference_as_percent_of_the_mean_size": 0.2, "mean_absolute_difference_in_changes_between_members_as_percent_of_their_mean_size": 0.0}}}, {"quantity": "Cl 2p3/2 binding energy from the clean face's vacuum level, in eV", "methods_and_checks": ["Plane-wave PAW DFT in VASP 6.6.1, as the difference of total energies with and without a core hole, corrected on a surface for the hole's periodic images. Each functional takes the same structure, which r²SCAN+rVV10 in our DFT code relaxed, mostly from a learned potential's proposal. Each element's binding energies are tied to one measured line, so the functionals' agreement on their size shows little, and it's their changes between members that test them. The runs have a frozen core, and on our test molecules r²SCAN's 2p shifts of Al, Si, P and S were on average 6 to 7% larger than all-electron PySCF's, by up to 0.6 eV, and some metals' were off by as large a share or more. A small shift whose initial- and final-state parts nearly cancel can be off by a larger one. A member with unlike atoms of an element gives the sort that its note names. Unless the quantity names an element, that atom can be of another element from one member to the next, as the one that binds comes first. Outside metals each face has its own zero, its vacuum level, so a change of binding energy between faces includes that of their potentials, and spectra wouldn't show it as it stands. Members can differ in their site and coverage, and their own records have the known errors."], "members": [{"member": "hydroxylated monoclinic HfO₂(-111), with 2.3 terminal OH and 2.3 bridging OH per nm²", "note": "2p3/2 of Cl, bonded to Hf of the surface; its sort is unchecked against measurements", "r²SCAN": 202.73, "HSE06": 202.72, "PBEsol": 202.81}, {"member": "amorphous SiO₂ with 4.1 Si–CH₃ per nm²", "note": "2p3/2 of Cl, bonded to Si of the surface; its sort is unchecked against measurements", "r²SCAN": 205.2, "HSE06": 205.2, "PBEsol": 205.16}], "agreement": {"margin": 0.1, "all methods": {"on_each_member's_sign": {"agree": 2, "disagree": 0}, "on_each_pair's_order": {"agree": 1, "disagree": 0}}, "HSE06 against r²SCAN": {"on_each_member's_sign": {"agree": 2, "disagree": 0}, "on_each_pair's_order": {"agree": 1, "disagree": 0}, "mean_difference": -0.005, "mean_absolute_difference_as_percent_of_the_mean_size": 0.0, "mean_absolute_difference_in_changes_between_members_as_percent_of_their_mean_size": 0.4}, "PBEsol against r²SCAN": {"on_each_member's_sign": {"agree": 2, "disagree": 0}, "on_each_pair's_order": {"agree": 1, "disagree": 0}, "mean_difference": 0.02, "mean_absolute_difference_as_percent_of_the_mean_size": 0.0, "mean_absolute_difference_in_changes_between_members_as_percent_of_their_mean_size": 4.9}}}]}